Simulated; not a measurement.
{"formula": "Pa2TeO8", "space_group": "C2/m", "property": "effective masses", "method": {"name": "r²SCAN without spin–orbit coupling or phonons, as the bare bands' conductivity masses, averaged over each edge's carriers at 300 K", "program": "The DFT code and BoltzTraP2 26.3.1", "known_error": "We have no test on f bands, whose masses depend strongly on the functional."}, "notes": ["A carrier's mass is the harmonic mean over directions.", "The distance to the next band is the least at one k-point, among the states within 0.1 eV of the edge.", "In reality an actinide's 5f bands are much changed by spin–orbit coupling and by correlation, which are left out, so the figures for any edge that is made of them are only a rough guide.", "Coordinates of k are in the reciprocal axes of the conventional cell.", "The remaining notes are on the crystal's structure and ground state.", "Few compounds of Pa have been made, so a missing competing phase is likelier than usual.", "Where empty 5f levels set the gap, that in r²SCAN can be far narrower than a hybrid functional's, and we haven't tested it against measurement."], "values": {"electron_mass_mₑ": 1.3, "electron_masses_by_direction_mₑ": {"at 20° from [101]": 0.7, "along b": 1.6, "at 18° from [10−1]": 4.7}, "electron_density_of_states_mass_mₑ": 1.8, "effective_density_of_conduction_states_at_300_K_per_cm3": 6.1e+19, "conduction_bottom_at": "zone-boundary point k = (1, 0, −0.5)", "distance_to_the_next_conduction_band_eV": 0.59, "hole_mass_mₑ": 1.9, "hole_masses_by_direction_mₑ": {"at 21° from [10−1]": 1.2, "along b": 1.8, "at 17° from [101]": 3.9}, "hole_density_of_states_mass_mₑ": 2.1, "effective_density_of_valence_states_at_300_K_per_cm3": 7.8e+19, "valence_top_at": "zone-boundary point k = (0, 0, 0.5)", "distance_to_the_next_valence_band_eV": 0.47}, "structure": {"cell": {"a": 9.177, "b": 7.05, "c": 4.637, "beta": 108.8}, "sites": [["Pa", "4i", 0.3361, 0, 0.6558], ["Te", "2a", 0, 0, 0], ["O", "4i", 0.1319, 0, 0.7634], ["O", "4i", 0.4229, 0, 0.2038], ["O", "8j", 0.1358, 0.1868, 0.2571]], "relaxed_in": "r²SCAN", "starting_structure": "a calculated one from the Alexandria database"}, "ground_state": {"method": "r²SCAN", "program": "dft", "energy_above_hull_meV_per_atom": 0, "magnetic_order": "none"}, "run_times": {"this_property": ["r²SCAN single point with band energies (11 atoms, 75 k-points, bands at 116 k-points): 22 s on 4 vCPUs (Intel Xeon).", "r²SCAN single point with band energies, 4 runs (11 atoms, 75 k-points): from 5 s (bands at 320 k-points) to 12 s (bands at 256 k-points) on 16 vCPUs, summing to 30 s.", "BoltzTraP2, band interpolation and Boltzmann transport (11 atoms, 4 bands, 629 irreducible k-points): 8 s on 4 vCPUs (AMD EPYC).", "Together these used 10 vCPU-minutes."]}}